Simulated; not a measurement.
{"material": "amorphous Sb₅₃Te₂₆Se₂₁", "nominal_atomic_percent": {"Sb": 53.0, "Se": 21.0, "Te": 26.0}, "how_its_cells_were_made": "A learned potential (a NEP) cooled 6 melts of about 100 atoms (starting temperature 1200 K) at 0.7 to 6.3 K/ps, under 0.3 GPa, and another, PET-MAD, annealed them. VASP, in r²SCAN+rVV10 without spin, then relaxed each glass's atoms and volume at 0 K. The melts were cooled under a load, which was chosen to bring six trial glasses near their measured densities. So fast a quench leaves more disorder than a real glass has, and the composition may really crystallise or unmix.", "cell": "Number 5 of 6. One cell's values scatter about the glass's.", "atoms_in_the_cell": {"Sb": 52, "Se": 21, "Te": 26}, "structure": {"method": "A learned potential's quench, last relaxed in r²SCAN+rVV10 by our DFT code.", "cubic_cell_side_angstrom": 14.91, "positions_angstrom": {"Sb": [[9.51, 11.18, 1.3], [2.61, 13.91, 7.53], [13.9, 5.33, 6.53], [8.78, 13.16, 5.36], [1.3, 9.61, 0.92], [13.48, 1.97, 2.68], [10.59, 3.19, 9.04], [8.68, 8.54, 13.07], [9.03, 0.02, 9.27], [14.23, 7.69, 12.18], [10.34, 3.59, 14.58], [5.06, 1.88, 5.55], [11.92, 5.68, 4.38], [11.13, 0.83, 6.0], [7.88, 0.69, 12.83], [7.71, 10.54, 4.73], [2.18, 9.02, 9.31], [9.11, 8.37, 7.12], [3.1, 0.72, 13.96], [1.07, 3.91, 11.61], [7.76, 11.31, 9.51], [10.7, 7.17, 9.19], [2.04, 13.93, 4.68], [1.97, 3.38, 7.41], [13.86, 11.43, 8.11], [5.26, 6.31, 3.82], [9.64, 5.22, 12.26], [2.0, 9.24, 4.74], [1.26, 5.28, 3.16], [3.54, 1.46, 8.89], [9.46, 0.31, 1.81], [5.12, 4.22, 10.19], [11.37, 11.42, 12.84], [11.27, 14.5, 14.43], [10.92, 7.97, 0.05], [6.69, 5.19, 7.9], [0.59, 12.01, 13.02], [14.66, 14.26, 8.06], [7.44, 2.71, 4.21], [3.14, 4.7, 13.62], [13.2, 9.76, 14.3], [4.3, 4.59, 6.17], [5.31, 11.03, 6.31], [0.37, 13.98, 0.3], [5.06, 9.25, 13.7], [13.92, 3.51, 0.24], [3.16, 1.37, 3.34], [2.53, 13.03, 11.01], [6.76, 5.49, 0.07], [13.1, 12.25, 1.15], [12.65, 11.62, 5.47], [13.23, 7.85, 7.91]], "Se": [[1.63, 1.48, 10.75], [1.1, 6.66, 5.52], [2.76, 8.1, 2.46], [0.16, 9.74, 10.83], [10.47, 12.86, 3.17], [4.73, 2.61, 13.29], [10.09, 5.26, 7.54], [1.52, 3.23, 0.71], [11.36, 3.06, 3.65], [8.46, 13.7, 14.82], [9.66, 10.85, 7.77], [10.29, 8.9, 2.38], [9.05, 12.98, 11.04], [1.33, 10.62, 7.39], [4.47, 13.88, 12.5], [7.48, 5.65, 4.83], [11.1, 14.0, 8.04], [7.16, 10.73, 13.21], [10.41, 1.13, 12.44], [0.19, 3.15, 4.37], [10.41, 9.44, 11.32]], "Te": [[6.77, 7.88, 8.86], [9.21, 5.45, 1.55], [2.27, 5.3, 9.48], [12.0, 8.68, 5.54], [8.48, 2.13, 6.84], [13.84, 14.46, 5.32], [13.3, 12.96, 11.42], [6.49, 8.13, 1.07], [14.46, 11.01, 3.3], [12.85, 2.53, 7.52], [3.45, 11.24, 0.01], [7.87, 3.32, 11.09], [3.83, 11.76, 4.0], [7.87, 2.38, 0.21], [6.83, 11.35, 2.2], [4.56, 14.79, 1.38], [1.37, 7.34, 13.97], [13.81, 0.98, 13.66], [4.09, 10.72, 10.57], [4.92, 6.42, 11.89], [12.12, 4.42, 11.11], [6.8, 13.62, 8.05], [13.67, 6.27, 2.24], [4.2, 8.42, 6.42], [7.02, 14.63, 3.7], [5.07, 4.17, 1.97]]}}, "density": {"method": "The volume that VASP's r²SCAN+rVV10 gave after the learned potential's quench.", "known_error": "It was about 4% under the measured density in 32 chalcogenide glasses and films.", "g_per_cm3": 5.66}, "thermal_conductivity": {"method": "Calculated by the harmonic theory of Allen and Feldman, in r²SCAN+rVV10 without spin, by our plane-wave PAW DFT code. That relaxed the cell's atoms again at its volume, to 0.003 eV/Å, and found its force constants by perturbation theory, at 300 eV and Γ. They were interpolated to 4×4×4 wavevectors, with the long-ranged forces of the Born charges. A mode's diffusivity sums its couplings to the others by the heat flux, and we gave that sum's delta function a Gaussian's standard deviation of 0.29 meV, which is four spacings of the lower half of the modes. The modes have Bose–Einstein statistics, and the structure is frozen at every temperature. Anharmonicity, the long free paths of sound waves, any electrons' heat and a film's interfaces are left out. In this cell, the few modes under 5 cm⁻¹ are counted as carrying no heat, since the interpolation doesn't give them reliably. We do that in any cell where they would carry over a tenth of it.", "known_error": "It usually reads low, and it failed its check on changes. For about 35 chalcogenide glasses and films at room temperature, it gave a median of about 0.75 of the measured value, and 0.6 to 1.15 for eight in ten. Most bulk selenides read about 0.7, as did Ge₂Sb₂Te₅, the best-measured film, while one laboratory's films and two Te-rich glasses mostly read high. It followed the changes among bulk Ge–Ga–Se glasses, but among like tellurides it did worse than assuming none. Other temperatures are unchecked, and many such glasses soften or crystallise below 600 K.", "cautions": ["Some of these results are doubtful; see the notes after them."], "at_300_k_w_per_m_k": 0.146, "along_x_y_and_z_at_300_k_w_per_m_k": null, "by_temperature_w_per_m_k": {"100 K": 0.136, "150 K": 0.142, "200 K": 0.144, "250 K": 0.145, "300 K": 0.146, "400 K": 0.147, "500 K": 0.147, "600 K": 0.147}, "notes_on_the_results": {"cautions": ["With the modes under 5 cm⁻¹ left in, halving or doubling the Gaussian changes the value at 300 K by 19% in this cell. Without them its effect is untested."]}}, "dielectric_response": {"method": "Perturbation theory in r²SCAN+rVV10 by our DFT code, on one shifted k-point, with the ions' part from the harmonic modes at Γ. One soft mode can dominate that part in a cell.", "known_error": "These weren't checked against measurements, and defect levels in a quenched cell's gap can inflate them. In 99 chalcogenide cells the electronic constant was a median 6% above that of a method in VASP, and the static one 9%. In this cell, the program warned that the k-points may be too few for this response.", "electronic_dielectric_constant": 19.2, "static_dielectric_constant": 40.8, "mean_born_charges_e": {"Sb": 2.06, "Se": -2.63, "Te": -2.0}}, "notes_on_the_results": {"remarks": ["3 of the 6 melts showed Bragg peaks at first, and ended amorphous only when cooled again, faster."]}, "run_times": ["r²SCAN+rVV10 relaxation, perturbation theory with a field and Allen–Feldman sums in our DFT code (99 atoms): 3,303 s on 16 vCPUs (AMD EPYC)."]}